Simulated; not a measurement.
{"formula": "TlInBi", "space_group": "P-6m2", "property": "plasma frequency and Fermi velocity", "method": {"name": "r²SCAN+rVV10", "program": "The DFT code and BoltzTraP2 26.3.1", "known_error": "In our tests on 28 metals, its plasma frequencies missed the measured ones by 13% in the median and were mostly too high, most of all in the magnets Fe and FeSn, at 1.7 and 2.6 times the measured."}, "notes": ["BoltzTraP2 interpolated the bands from 495 irreducible k-points. The sums over the Fermi surface are at 300 K, without spin–orbit coupling. The plasma frequency is Drude's, unscreened. All electrons are taken to have one mean free path λ, which isn't calculated. Correlations that make electrons heavier are left out."], "caution": "The crystal's structure or ground state is in some doubt; see the notes after the results.", "values": {"plasma_frequency_eV": 6.7, "rms_fermi_velocity_1e5_m_per_s": 10.5, "resistivity_times_mean_free_path_1e-16_ohm_m2": 12.4, "lowest_plasma_frequency_eV": 6.52, "highest_plasma_frequency_eV": 7.04, "resistivity_times_mean_free_path_along_best_axis_1e-16_ohm_m2": 11.0, "resistivity_times_mean_free_path_along_worst_axis_1e-16_ohm_m2": 13.2}, "structure": {"cell": {"a": 5.558, "c": 3.283}, "sites": [["Tl", "1a", 0, 0, 0], ["In", "1d", "1/3", "2/3", 0.5], ["Bi", "1f", "2/3", "1/3", 0.5]], "relaxed_in": "r²SCAN+rVV10", "starting_structure": "a calculated one, made by putting other elements into a structure from the Materials Project or the Crystallography Open Database and relaxing it with the learned potential PET-OMat"}, "ground_state": {"method": "r²SCAN+rVV10", "program": "dft", "energy_above_hull_meV_per_atom": 30, "magnetic_order": "none"}, "notes_on_the_results": {"notes": ["The plasma frequency is 6.52 eV in the ab plane and 7.04 along c, with a root mean square of 6.70. On their own k-mesh, these sums have 0.46 states per eV and atom at the Fermi level.", "The resistivity times λ is 13.2 × 10⁻¹⁶ Ω m² in the ab plane and 11.0 along c, with a harmonic mean of 12.4.", "The remaining notes are on the crystal's structure and ground state.", "The crystal lies 30 meV per atom above another structure of this formula, one from Alexandria in space group Pnma."]}, "run_times": {"this_property": ["r²SCAN+rVV10 single point with band energies, 5 runs (3 atoms, 588 k-points): from 14 s (bands at 96 k-points) to 24 s (bands at 320 k-points) on 4 vCPUs (Intel Xeon), summing to 95 s.", "BoltzTraP2, band interpolation and Boltzmann transport, 3 runs (3 atoms, 4 bands): from 8 s (96 irreducible k-points) to 11 s (495 irreducible k-points) on 4 vCPUs (Intel Xeon), summing to 27 s.", "Together these used 8.1 vCPU-minutes."]}}